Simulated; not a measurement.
{"formula": "GdOs2Si2", "space_group": "I4/mmm", "property": "electric field gradients and quadrupole couplings", "method": {"name": "r²SCAN", "program": "dft", "known_error": "These runs use the DFT code's usual PAW data, as the ground state did."}, "notes": ["The gradients are for atoms at rest. Vzz is the tensor's principal value of largest size. A coupling is the size of eQVzz/h, for the isotope's tabulated quadrupole moment Q (Stone, IAEA, INDC(NDS)-0833, 2021).", "Spin–orbit coupling is left out, which can move the gradients at and beside Gd and Os. In our tests it moved some heavy elements' by next to nothing, and Bi's in Bi₂Se₃ by over half.", "The gradient at Gd is less sure than the known error says: in our tests on three metals, Gd's was 0.4 to 1.6 times the measured one.", "We haven't compared a gradient at Os with measurement, so the known error doesn't cover it.", "The gradients are those of the magnetic state, whose order, uneven filling of the orbitals or slight distortion can give a site a gradient or an asymmetry that the structure's symmetry forbids. Where it makes a site's atoms differ, the largest is given. An NQR line leaves out the hyperfine field of that order, which would split it.", "The remaining notes are on the crystal's structure and ground state.", "A non-collinear magnetic order, of which none was calculated, may be lower.", "r²SCAN can choose the wrong magnetic order in a metal."], "caution": "Some of these results are doubtful; see the notes after them.", "values": {"sites": {"Gd": {"Vzz_1e21_V_per_m2": -19.9, "asymmetry": 0.0, "isotope": "155Gd", "quadrupole_coupling_size_MHz": 610, "highest_NQR_line_MHz": 305}, "Os": {"Vzz_1e21_V_per_m2": 18.6, "asymmetry": 0.0, "Vzz_axis": "along c", "isotope": "189Os", "quadrupole_coupling_size_MHz": 387, "highest_NQR_line_MHz": 193}, "Si": {"Vzz_1e21_V_per_m2": 2.09, "asymmetry": 0.0}}}, "structure": {"cell": {"a": 4.174, "c": 9.679}, "sites": [["Gd", "2a", 0, 0, 0], ["Os", "4d", 0, 0.5, 0.25], ["Si", "4e", 0, 0, 0.3694]], "relaxed_in": "r²SCAN", "starting_structure": "a calculated one from the Materials Project"}, "ground_state": {"method": "r²SCAN", "program": "dft", "energy_above_hull_meV_per_atom": 0, "magnetic_order": "ferromagnetic", "kind_of_order_is_decided_in_this_method": false}, "notes_on_the_results": {"notes": ["By Löwdin's projections in the DFT code, Os's d orbitals hold 7.26 electrons, and dxy + dx²−y² − (dxz + dyz)/2 − dz² is −0.18, with z along the axis of Vzz. These counts move charge from anions to cations, so they compare only between sites with like neighbours, and to about 0.03 electron. A positive imbalance makes Vzz more positive, but uneven p orbitals, which aren't counted, often outweigh it.", "At Gd and Si, a coarser mesh of k-points may change the gradient by up to a quarter, or by 0.04 × 10²¹ V/m² where it is small.", "The remaining notes are on the crystal's structure and ground state.", "The magnetic order is undecided, since the lowest states are too close to rank with confidence."]}, "run_times": {"this_property": ["r²SCAN single point with electric field gradients (5 atoms, 4,800 k-points, spin-polarised): 99 s on 4 vCPUs (Intel Xeon).", "r²SCAN single point with electric field gradients on a coarser k-mesh as a check (5 atoms, 2,025 k-points, spin-polarised): 1.9 min on 4 vCPUs (Intel Xeon).", "r²SCAN single point (5 atoms, 12×12×12 k-mesh, spin-polarised): 56 s on 4 vCPUs (AMD EPYC).", "Together these used 18 vCPU-minutes."]}}